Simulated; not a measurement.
{"formula": "CrNi14Sb", "space_group": "P4/mmm", "property": "relaxed structure and formation energy", "method": {"name": "r²SCAN", "program": "dft", "known_error": "On magnetic metals in our tests, it missed measured formation enthalpies by 0.08 eV per atom and volumes by 2% on average. Its competing phases and elements may have used any of our builds. Put on one zero, their energies agreed within 0.13 meV per atom in nine of ten, but about one magnetic run in fifty ended in another state."}, "notes": ["A learned potential took the relaxation's first steps, and DFT finished it. No distortion of lower symmetry was looked for, except any that an order of spins or orbitals brings, so the crystal may be unstable against one.", "The values with spin–orbit coupling rest on a further run, with no atom moved and the spins started along c. All the others leave it out.", "The hull is built from a list of measured and predicted phases of these elements, in the same method. Most of those were relaxed by a learned potential and then loosely by DFT, which in a few left the potential's cell as it was.", "In our tests the cohesive energies of 22 transition metals missed by 0.4 eV per atom on average, and a compound carries its elements' errors in proportion.", "The states at the Fermi level are averaged over about 0.1 eV.", "A label such as Ni1 counts that element's sites, in the structure's order.", "Our list of phases has no other structure of this formula, so none was compared.", "r²SCAN puts the magnetic metals Cr, Fe and Co too low in energy beside many of their compounds, so one that has been made can seem unstable, most of all where that element is among its competing phases. In our tests, the formation energies of CoSb, Co₂P, Zr₂Co, HfCo₂, FeGe, FeSi and Cr₃Si lay about 0.1 to 0.2 eV per atom above measured ones, but those of Pt's alloys with Cr or Fe (CrPt₃, FePt, FePt₃ and Fe₃Pt) lay about as far below.", "r²SCAN can give a metal moments that are too large, or that the real one lacks, and can choose the wrong order."], "caution": "Some of these results are doubtful; see the notes after them.", "values": {"formation_energy_eV_per_atom": 0.014, "energy_above_hull_meV_per_atom": 46, "cohesive_energy_eV_per_atom": 4.43, "band_gap_eV": 0.0, "states_at_fermi_level_per_eV_per_atom": 1.19, "unenhanced_sommerfeld_coefficient_mJ_per_K2_per_mol_of_atoms": 2.8, "density_g_per_cm3": 9.21, "volume_Å3_per_atom": 11.22, "magnetic_order": "ferrimagnetic", "kind_of_order_is_decided_in_this_method": false, "net_moment_μB_per_formula_unit": 4.59, "formation_energy_with_spin_orbit_eV_per_atom": 0.015, "band_gap_with_spin_orbit_eV": 0.0, "states_at_fermi_level_with_spin_orbit_per_eV_per_atom": 1.2, "dimensions_of_bonding": 3, "is_polar": false, "nearest_neighbours_Å": {"Ni–Ni": 2.44, "Cr–Ni": 2.52, "Ni–Sb": 2.52}, "neighbours": {"Cr": "12 Ni (4 at 2.52 and 8 at 2.55 Å) [cuboctahedron]", "Ni1 and Ni3": "12 Ni at 2.44 to 2.52 Å [cuboctahedron]", "Ni2": "12 Ni (8 at 2.47 and 4 at 2.52 Å) [cuboctahedron]", "Ni4": "2 Cr at 2.52 Å, 2 Sb at 2.52 Å and 8 Ni at 2.57 Å [cuboctahedron]", "Ni5": "10 Ni at 2.44 to 2.57 Å, 1 Cr at 2.55 Å and 1 Sb at 2.59 Å [cuboctahedron]", "Sb": "12 Ni (4 at 2.52 and 8 at 2.59 Å) [cuboctahedron]"}, "shortest_distances_of_other_pairs_Å": {"Cr–Sb": 3.56}, "lowest_mixture_of_other_formulas": [{"formula": "Ni", "share_of_atoms": 0.812}, {"formula": "NiSb", "space_group": "P6_3/mmc", "share_of_atoms": 0.125, "formation_energy_eV_per_atom": -0.255, "structure_is_from": "the Materials Project"}, {"formula": "Cr", "share_of_atoms": 0.062}], "energy_above_that_mixture_meV_per_atom": 46}, "structure": {"cell": {"a": 5.032, "c": 7.09}, "sites": [["Cr", "1a", 0, 0, 0], ["Ni", "1b", 0, 0, 0.5], ["Ni", "1d", 0.5, 0.5, 0.5], ["Ni", "2e", 0, 0.5, 0.5], ["Ni", "2f", 0, 0.5, 0], ["Ni", "8r", 0.2463, 0.2463, 0.2614], ["Sb", "1c", 0.5, 0.5, 0]], "relaxed_in": "r²SCAN", "before_relaxation": {"source": "a calculated one from the Alexandria database", "space_group": "P4/mmm", "cell": {"a": 5.092, "c": 7.063}, "sites": [["Cr", "1a", 0, 0, 0], ["Ni", "1b", 0, 0, 0.5], ["Ni", "1d", 0.5, 0.5, 0.5], ["Ni", "2e", 0, 0.5, 0.5], ["Ni", "2f", 0, 0.5, 0], ["Ni", "8r", 0.2444, 0.2444, 0.2575], ["Sb", "1c", 0.5, 0.5, 0]]}}, "notes_on_the_results": {"notes": ["The formation energy is relative to antiferromagnetic bcc Cr, ferromagnetic fcc Ni and rhombohedral Sb.", "The magnetic order is undecided, since the lowest states are too close to rank with confidence."]}, "run_times": {"relaxation_and_ground_state": ["The learned potential PET-OMat, first guess at the structure, which DFT may not use (16 atoms): 11 s on 4 vCPUs (Intel Xeon).", "r²SCAN single point, 4 runs (16 atoms): from 28 s (256 k-points, light settings) to 64 s (256 k-points, spin-polarised, light settings) on 4 vCPUs (Intel Xeon), summing to 2.9 min.", "r²SCAN single point, 2 runs (16 atoms, 1,210 k-points, spin-polarised): 39 to 78 s each on 16 vCPUs (Intel Xeon).", "r²SCAN relaxation, 2 runs (16 atoms, 216 k-points, spin-polarised): 40 s (5 steps) and 47 s (6 steps) on 16 vCPUs (Intel Xeon).", "r²SCAN single point, 7 runs (spin-polarised): from 63 s (32 atoms, 128 k-points, light settings) to 12 min (32 atoms, 432 k-points) on 16 vCPUs (Intel Xeon), summing to 26 min.", "r²SCAN relaxation (32 atoms, 108 k-points, spin-polarised, 6 steps): 16 min on 16 vCPUs (Intel Xeon).", "r²SCAN single point with band energies (16 atoms, 1,210 k-points, bands at 138 k-points, spin-polarised): 77 s on 16 vCPUs (Intel Xeon).", "r²SCAN single point with density of states (16 atoms, 108 k-points, 864-point k-mesh for the density of states, spin-polarised): 46 s on 16 vCPUs (Intel Xeon).", "r²SCAN+SOC single point with density of states (16 atoms, 108 k-points, 864-point k-mesh for the density of states): 2.0 min on 16 vCPUs (Intel Xeon).", "Together these used 13 vCPU-hours."]}}